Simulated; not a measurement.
{"series": "Si3H8* + F* → SiH3SiH2SiH2* + HF* on NbSi₂(10-12)", "what_changes": "the layer that covers the face", "about": "These values are gathered from the members' own records, and the series may have further members that aren't given here. A pair of members is compared in the methods that have both. The methods disagree on it if two put it in opposite orders, each by more than any stated margin, and it's otherwise too close to tell if one is within that margin. Signs are counted likewise. A percentage is null where the mean size is within the margin. Agreement between methods doesn't show that they're right.", "quantities": [{"quantity": "the top above the reactants, in eV", "methods_and_checks": ["Plane-wave PAW DFT. rev-vdW-DF2 made the structures and vibrations, from starts that learned potentials proposed, and r²SCAN+rVV10, optB88-vdW and RPBE are single points on those structures. optB88-vdW is close kin to rev-vdW-DF2, so their agreement shows little. RPBE has no dispersion, so it binds large fragments too weakly, to the slab and to each other. A star marks what is adsorbed. Energies are electronic, with no zero-point energy unless they say so. PET-MAD ran with D3 dispersion. A covered cell keeps its whole layer, and no barrier to getting through that is counted. Against 15 barriers of small molecules on Ru, Rh, Ir and NiAl, derived from measurements (three are those of functionals that match molecular beams, one of them RPBE), the mean absolute error was 0.41 eV (46% of the mean size) in rev-vdW-DF2, 0.50 (55%) in r²SCAN+rVV10, 0.35 (39%) in optB88-vdW and 0.16 (18%) in RPBE. On average rev-vdW-DF2 put the 7 from the gas 0.56 eV (77%) too low, the 5 splittings on the surface 0.29 eV (31%) too low and the 3 recombinations 0.28 eV (22%) too high. In rev-vdW-DF2, 29 differences between them of over 0.2 eV (0.87 on average) were 58% off, and 86% had the right sign. So rev-vdW-DF2 missed our pass mark (0.2 eV and 25%, with differences under 50% off and 85% right in sign). RPBE met it. Trends between faces are barely tested. No measured case had a halogen, a precursor or a large ligand, or was on Mo or a silicide. That check is of clean faces. Among spectators only two values were checked, water's binding among O on Ru and CO's barrier to burning among O on Rh (with 0.44 of a layer, against the measured 0.5), and the mean absolute error was 0.18 eV (20% of the mean size) in rev-vdW-DF2, 0.33 (37%) in r²SCAN+rVV10, 0.18 (21%) in optB88-vdW and 0.27 (30%) in RPBE. These are too few for a pass."], "members": [{"member": "none", "note": "On the lowest proposed path DFT couldn't converge this step's saddle, so the barrier is only an estimate, which may be too high or too low.", "rev-vdW-DF2": 1.67, "r²SCAN+rVV10": 1.84, "optB88-vdW": 1.71, "RPBE": 1.58}, {"member": "F*, 25 in the cell, or 16.3 a nm²", "note": "Its own record lists doubts. ", "rev-vdW-DF2": 2.16, "r²SCAN+rVV10": 2.2, "optB88-vdW": 2.22, "RPBE": 2.14}], "agreement": {"margin": 0.05, "all methods but RPBE": {"on_each_member's_sign": {"agree": 2, "disagree": 0}, "on_each_pair's_order": {"agree": 1, "disagree": 0}}, "all methods": {"on_each_member's_sign": {"agree": 2, "disagree": 0}, "on_each_pair's_order": {"agree": 1, "disagree": 0}}, "r²SCAN+rVV10 against rev-vdW-DF2": {"on_each_member's_sign": {"agree": 2, "disagree": 0}, "on_each_pair's_order": {"agree": 1, "disagree": 0}, "mean_difference": 0.105, "mean_absolute_difference_as_percent_of_the_mean_size": 5.5, "mean_absolute_difference_in_changes_between_members_as_percent_of_their_mean_size": 26.5}, "optB88-vdW against rev-vdW-DF2": {"on_each_member's_sign": {"agree": 2, "disagree": 0}, "on_each_pair's_order": {"agree": 1, "disagree": 0}, "mean_difference": 0.05, "mean_absolute_difference_as_percent_of_the_mean_size": 2.6, "mean_absolute_difference_in_changes_between_members_as_percent_of_their_mean_size": 4.1}, "RPBE against rev-vdW-DF2": {"on_each_member's_sign": {"agree": 2, "disagree": 0}, "on_each_pair's_order": {"agree": 1, "disagree": 0}, "mean_difference": -0.055, "mean_absolute_difference_as_percent_of_the_mean_size": 2.9, "mean_absolute_difference_in_changes_between_members_as_percent_of_their_mean_size": 14.3}}}]}